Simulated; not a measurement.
{"material": "amorphous Ge₂₉Te₇₁", "nominal_atomic_percent": {"Ge": 29.0, "Te": 71.0}, "how_its_cells_were_made": "A learned potential (a NEP) cooled 6 melts of about 100 atoms (starting temperature 1200 K) at 0.7 K/ps, under 0.3 GPa, and another, PET-MAD, annealed them. VASP, in r²SCAN+rVV10 without spin, then relaxed each glass's atoms and volume at 0 K. The melts were cooled under a load, which was chosen to bring six trial glasses near their measured densities. So fast a quench leaves more disorder than a real glass has, and the composition may really crystallise or unmix.", "cell": "Number 1 of 6. One cell's values scatter about the glass's.", "atoms_in_the_cell": {"Ge": 29, "Te": 71}, "structure": {"method": "A learned potential's quench, last relaxed in r²SCAN+rVV10 by our DFT code.", "cubic_cell_side_angstrom": 15.126, "positions_angstrom": {"Ge": [[11.7, 15.0, 1.22], [8.54, 4.51, 14.89], [8.62, 1.38, 8.56], [4.79, 11.87, 12.2], [6.47, 14.23, 14.88], [13.08, 14.27, 11.47], [6.21, 2.15, 11.73], [3.94, 1.54, 4.25], [14.85, 10.76, 10.17], [14.47, 6.19, 6.53], [3.65, 11.15, 8.59], [9.97, 6.53, 8.33], [13.82, 14.55, 4.27], [2.68, 4.51, 11.86], [10.63, 11.18, 0.42], [2.41, 10.56, 4.95], [10.04, 1.31, 12.22], [0.68, 8.04, 3.07], [4.81, 14.75, 7.15], [8.87, 10.61, 4.28], [9.27, 7.71, 1.89], [2.04, 5.29, 8.28], [0.94, 5.77, 14.93], [11.9, 3.41, 7.13], [12.85, 1.41, 14.74], [4.93, 4.79, 14.7], [6.38, 12.95, 6.31], [10.66, 7.8, 13.52], [4.62, 2.58, 0.85]], "Te": [[11.03, 10.05, 2.83], [5.4, 4.78, 12.06], [11.42, 12.33, 12.04], [5.06, 9.96, 10.44], [13.13, 13.18, 7.73], [14.58, 2.48, 1.18], [10.75, 1.24, 3.26], [9.56, 2.54, 6.4], [15.02, 5.68, 2.21], [2.19, 12.81, 3.35], [7.26, 7.04, 5.85], [2.35, 12.94, 12.48], [6.26, 2.62, 4.75], [2.4, 3.1, 9.66], [15.06, 6.46, 9.32], [9.51, 8.42, 10.05], [11.98, 1.06, 10.13], [13.97, 1.74, 7.34], [12.78, 10.51, 8.41], [10.6, 4.11, 1.33], [14.59, 7.46, 13.52], [3.31, 6.83, 15.0], [12.88, 11.31, 14.17], [6.71, 13.61, 12.32], [1.33, 10.15, 8.1], [13.84, 13.62, 1.85], [2.22, 10.2, 0.42], [7.18, 8.93, 3.19], [3.26, 8.63, 3.19], [2.63, 0.81, 6.32], [7.46, 12.51, 8.64], [3.78, 0.22, 14.97], [4.52, 14.41, 3.0], [9.3, 5.42, 3.44], [2.04, 7.04, 11.34], [6.03, 1.62, 8.33], [2.85, 3.25, 2.65], [6.82, 1.76, 2.21], [10.91, 7.74, 6.18], [3.54, 1.08, 12.32], [11.96, 8.27, 11.29], [12.48, 5.03, 5.17], [9.55, 13.53, 0.72], [14.57, 0.02, 13.36], [5.14, 10.12, 14.13], [3.98, 7.02, 8.58], [11.34, 14.22, 4.95], [9.72, 14.17, 8.97], [7.59, 5.51, 8.19], [8.97, 9.72, 14.16], [1.07, 10.49, 12.97], [8.9, 5.97, 12.75], [11.63, 3.21, 13.36], [3.68, 13.68, 9.23], [9.54, 10.18, 6.76], [14.91, 10.18, 1.87], [4.52, 6.63, 5.82], [14.51, 8.53, 5.27], [15.06, 13.54, 9.84], [7.69, 2.14, 14.07], [6.12, 11.83, 0.93], [6.75, 5.68, 1.29], [14.66, 1.91, 4.65], [4.9, 10.72, 6.25], [8.84, 3.09, 10.54], [0.18, 12.97, 5.72], [1.3, 3.38, 13.91], [7.91, 13.08, 4.15], [11.84, 4.94, 9.28], [12.39, 7.27, 0.23], [1.54, 4.9, 5.77]]}}, "density": {"method": "The volume that VASP's r²SCAN+rVV10 gave after the learned potential's quench.", "known_error": "It was about 4% under the measured density in 32 chalcogenide glasses and films.", "g_per_cm3": 5.36}, "thermal_conductivity": {"method": "Calculated by the harmonic theory of Allen and Feldman, in r²SCAN+rVV10 without spin, by our plane-wave PAW DFT code. That relaxed the cell's atoms again at its volume, to 0.003 eV/Å, and found its force constants by perturbation theory, at 300 eV and Γ. They were interpolated to 4×4×4 wavevectors. The long-ranged forces of the Born charges are left out in this cell, where the filled and empty levels at that k-point, which may be a defect's, lie within 0.5 eV, and the levels there are smeared by 0.05 eV. A mode's diffusivity sums its couplings to the others by the heat flux, and we gave that sum's delta function a Gaussian's standard deviation of 0.27 meV, which is four spacings of the lower half of the modes. The modes have Bose–Einstein statistics, and the structure is frozen at every temperature. Anharmonicity, the long free paths of sound waves, any electrons' heat and a film's interfaces are left out.", "known_error": "It usually reads low, and it failed its check on changes. For about 35 chalcogenide glasses and films at room temperature, it gave a median of about 0.75 of the measured value, and 0.6 to 1.15 for eight in ten. Most bulk selenides read about 0.7, as did Ge₂Sb₂Te₅, the best-measured film, while one laboratory's films and two Te-rich glasses mostly read high. It followed the changes among bulk Ge–Ga–Se glasses, but among like tellurides it did worse than assuming none. Other temperatures are unchecked, and many such glasses soften or crystallise below 600 K.", "at_300_k_w_per_m_k": 0.136, "along_x_y_and_z_at_300_k_w_per_m_k": [0.129, 0.121, 0.157], "by_temperature_w_per_m_k": {"100 K": 0.129, "150 K": 0.133, "200 K": 0.135, "250 K": 0.135, "300 K": 0.136, "400 K": 0.136, "500 K": 0.136, "600 K": 0.137}}, "run_times": ["r²SCAN+rVV10 relaxation, perturbation theory and Allen–Feldman sums in our DFT code (100 atoms): 3,078 s on 16 vCPUs (AMD EPYC)."]}